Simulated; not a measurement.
{"formula": "Y2Ni3Cu", "space_group": "P6_3/mmc", "property": "plasma frequency and Fermi velocity", "method": {"name": "r²SCAN", "program": "The DFT code and BoltzTraP2 26.3.1", "known_error": "In our tests on 28 metals, its plasma frequencies missed the measured ones by 13% in the median and were mostly too high, most of all in the magnets Fe and FeSn, at 1.7 and 2.6 times the measured."}, "notes": ["BoltzTraP2 interpolated the bands from 259 irreducible k-points. The sums over the Fermi surface are at 300 K, without spin–orbit coupling. The plasma frequency is Drude's, unscreened. All electrons are taken to have one mean free path λ, which isn't calculated. Correlations that make electrons heavier are left out."], "values": {"plasma_frequency_eV": 3.24, "rms_fermi_velocity_1e5_m_per_s": 3.69, "resistivity_times_mean_free_path_1e-16_ohm_m2": 18.2, "lowest_plasma_frequency_eV": 2.82, "highest_plasma_frequency_eV": 3.96, "resistivity_times_mean_free_path_along_best_axis_1e-16_ohm_m2": 12.4, "resistivity_times_mean_free_path_along_worst_axis_1e-16_ohm_m2": 23.7}, "structure": {"cell": {"a": 5.139, "c": 8.124}, "sites": [["Y", "4f", "1/3", "2/3", 0.0606], ["Ni", "6h", 0.8347, 0.6694, 0.25], ["Cu", "2a", 0, 0, 0]], "relaxed_in": "r²SCAN", "starting_structure": "a calculated one from the Alexandria database"}, "ground_state": {"method": "r²SCAN", "program": "dft", "energy_above_hull_meV_per_atom": 25, "magnetic_order": "none"}, "notes_on_the_results": {"notes": ["The plasma frequency is 2.82 eV in the ab plane and 3.96 along c, with a root mean square of 3.24. On their own k-mesh, these sums have 0.46 states per eV and atom at the Fermi level.", "The resistivity times λ is 23.7 × 10⁻¹⁶ Ω m² in the ab plane and 12.4 along c, with a harmonic mean of 18.2."]}, "run_times": {"this_property": ["r²SCAN single point with band energies (12 atoms, 320 k-points, bands at 48 k-points): 18 s on 4 vCPUs (AMD EPYC).", "r²SCAN single point with band energies, 4 runs (12 atoms, 320 k-points): from 11 s (bands at 105 k-points) to 25 s (bands at 320 k-points) on 16 vCPUs (AMD EPYC), summing to 72 s.", "BoltzTraP2, band interpolation and Boltzmann transport, 3 runs (12 atoms, 12 bands): from 4 s (48 irreducible k-points) to 5 s (259 irreducible k-points) on 4 vCPUs (AMD EPYC), summing to 13 s.", "Together these used 21 vCPU-minutes."]}}